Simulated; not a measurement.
{"formula": "CsBaCr3F12", "space_group": "C2/c", "property": "relaxed structure and formation energy", "method": {"name": "r²SCAN+U (U = 1 eV on Cr)", "program": "dft", "known_error": "On oxides and halides with a U in our tests, it missed measured formation enthalpies by 0.03 eV per atom and volumes by 1% on average. Its competing phases and elements may have used any of our builds. Put on one zero, their energies agreed within 0.13 meV per atom in nine of ten, but about one magnetic run in fifty ended in another state."}, "notes": ["A learned potential took the relaxation's first steps, and DFT finished it. No distortion of lower symmetry was looked for, except any that an order of spins or orbitals brings, so the crystal may be unstable against one.", "The hull is built from a list of measured and predicted phases of these elements, in the same method. Most of those were relaxed by a learned potential and then loosely by DFT, which in a few left the potential's cell as it was.", "The energies of the metals with a U, and of O₂, F₂ and Cl₂, each have a shift that is fitted to measured formation enthalpies.", "In our tests on fluorides of Cr and Co, the method favoured the metal's higher valence by about 0.2 eV per metal atom, which bears on the energy above the hull.", "A label such as Cr1 counts that element's sites, in the structure's order.", "The formation energy is relative to bcc Cs, bcc Ba, Cr's fitted energy and F₂'s fitted energy.", "Our list of phases has no other structure of this formula, so none was compared.", "In our tests on five chlorides and bromides, the gap in r²SCAN with a U was up to 1.5 eV too narrow. We have tested no fluoride, whose gap may be several eV too narrow.", "r²SCAN+U can choose the wrong magnetic order, or give one to a crystal that really has none."], "caution": "Some of these results are doubtful; see the notes after them.", "structure": {"cell": {"a": 17.181, "b": 9.883, "c": 14.988, "beta": 124.3}, "sites": [["Cs", "8f", 0.113, 0.1099, 0.4645], ["Ba", "8f", 0.1295, 0.3703, 0.0011], ["Cr", "8f", 0.0935, 0.1836, 0.7268], ["Cr", "8f", 0.0986, 0.4471, 0.2364], ["Cr", "8f", 0.2219, 0.1319, 0.2701], ["F", "4e", 0, 0.3901, 0.25], ["F", "4e", 0, 0.8765, 0.25], ["F", "8f", 0.0031, 0.1655, 0.5784], ["F", "8f", 0.0199, 0.4126, 0.0863], ["F", "8f", 0.0496, 0.3694, 0.7053], ["F", "8f", 0.1247, 0.0034, 0.2356], ["F", "8f", 0.1396, 0.2635, 0.2684], ["F", "8f", 0.1702, 0.1561, 0.1235], ["F", "8f", 0.1741, 0.4925, 0.3824], ["F", "8f", 0.1786, 0.2022, 0.8791], ["F", "8f", 0.1837, 0.2342, 0.6957], ["F", "8f", 0.197, 0.4861, 0.2155], ["F", "8f", 0.2237, 0.3939, 0.5817]], "relaxed_in": "r²SCAN+U (U = 1 eV on Cr)", "before_relaxation": {"source": "a measured one from the Crystallography Open Database", "space_group": "C2/c", "cell": {"a": 17.184, "b": 9.886, "c": 15.037, "beta": 124.32}, "sites": [["Cs", "8f", 0.1111, 0.1146, 0.4636], ["Ba", "8f", 0.129, 0.37, 0.0007], ["Cr", "8f", 0.0944, 0.1843, 0.7286], ["Cr", "8f", 0.0995, 0.4462, 0.2385], ["Cr", "8f", 0.2209, 0.1318, 0.2683], ["F", "4e", 0, 0.391, 0.25], ["F", "4e", 0, 0.8724, 0.25], ["F", "8f", 0.0058, 0.1679, 0.5814], ["F", "8f", 0.0227, 0.4161, 0.0898], ["F", "8f", 0.0525, 0.3704, 0.7091], ["F", "8f", 0.1258, 0.0031, 0.2374], ["F", "8f", 0.1403, 0.2643, 0.2691], ["F", "8f", 0.1665, 0.1555, 0.122], ["F", "8f", 0.1732, 0.4878, 0.3845], ["F", "8f", 0.179, 0.2016, 0.8793], ["F", "8f", 0.1866, 0.2344, 0.7004], ["F", "8f", 0.1977, 0.4882, 0.2202], ["F", "8f", 0.2224, 0.3942, 0.5848]]}}, "values": {"formation_energy_eV_per_atom": -3.305, "energy_above_hull_meV_per_atom": 1, "band_gap_eV": 3.2, "gap_is_direct": false, "least_direct_gap_eV": 3.28, "density_g_per_cm3": 4.13, "volume_Å3_per_atom": 15.46, "magnetic_order": "ferrimagnetic", "kind_of_order_is_decided_in_this_method": false, "net_moment_μB_per_formula_unit": 0.0, "dimensions_of_bonding": 3, "is_polar": false, "nearest_neighbours_Å": {"Cr–F": 1.86, "Ba–F": 2.62, "Cs–F": 3.2}, "neighbours": {"Cs": "14 F at 3.20 to 3.84 Å [4 more F at 4.03 to 4.11 Å]", "Ba": "10 F at 2.62 to 3.02 Å", "Cr1, Cr2 and Cr3": "6 F at 1.86 to 1.94 Å [CrF₆ octahedron, angles 85 to 95°]", "F1, F2 and F6": "2 Cr at 1.90 to 1.92 Å (144 to 146° apart) and 2 Cs at 3.52 to 3.84 Å", "F3 and F13": "1 Cr at 1.87 to 1.88 Å, 1 Ba at 2.70 to 2.77 Å and 2 Cs at 3.22 to 3.29 Å", "F4 and F10": "1 Cr at 1.89 to 1.90 Å, 2 Ba at 2.82 to 3.02 Å and 1 Cs at 3.57 to 3.75 Å", "F5 and F12": "2 Cr at 1.92 to 1.94 Å (140 to 141° apart) and 1 Ba at 2.88 to 2.96 Å", "F7 and F11": "2 Cr at 1.91 to 1.93 Å (142 to 145° apart) and 1 Cs at 3.20 to 3.56 Å", "F8 and F9": "1 Cr at 1.86 to 1.87 Å, 1 Ba at 2.62 to 2.67 Å and 1 Cs at 3.20 to 3.30 Å"}, "shortest_distances_of_other_pairs_Å": {"Cr–Cr": 3.63, "Ba–Cr": 3.87}, "lowest_mixture_of_other_formulas": [{"formula": "BaCrF5", "space_group": "P2_12_12_1", "share_of_atoms": 0.412, "formation_energy_eV_per_atom": -3.615, "structure_is_from": "the Materials Project"}, {"formula": "CsCrF4", "space_group": "P-62m", "share_of_atoms": 0.353, "formation_energy_eV_per_atom": -3.119, "structure_is_from": "the Materials Project"}, {"formula": "CrF3", "space_group": "R-3c", "share_of_atoms": 0.235, "formation_energy_eV_per_atom": -3.044, "structure_is_from": "the Materials Project"}], "energy_above_that_mixture_meV_per_atom": 1}, "measured": ["Measured at an unlisted temperature: a = 17.184 Å, b = 9.886 Å, c = 15.037 Å and β = 124.32° (Zeitschrift für Kristallographie 189, 181, 1989; COD 1000269). The relaxed volume is 0.3% smaller. In the measured cell, the relaxed fractional coordinates put every atom within 0.07 Å of its measured place.", "Measured: volume 15.51 Å³/atom (diffraction)."], "notes_on_the_results": {"notes": ["Through its 10 F, Ba shares edges with 2 Ba and 4 Cr, and corners with 4 Cr. Through its 6 F, Cr1 shares an edge with 1 Ba, and corners with 2 Ba and 4 Cr (Cr–F–Cr 140 to 146°). Through its 6 F, Cr2 shares edges with 2 Ba, and corners with 1 Ba and 4 Cr (Cr–F–Cr 140 to 146°). Through its 6 F, Cr3 shares an edge with 1 Ba, and corners with 1 Ba and 4 Cr (Cr–F–Cr 141 to 146°). That count leaves out Cs.", "The relaxed crystal is itself among the listed phases, one from the Materials Project, and the Materials Project or the COD lists a sample in its space group.", "The magnetic order is undecided, since the lowest states are too close to rank with confidence. Its opposed Cr moments are equal, as in an antiferromagnet, and it counts as ferrimagnetic only because no symmetry relates their sites.", "In its magnetic order, a distortion shifts atoms by up to 0.01 Å, which is averaged out in the structure that is given.", "Occupations of the d shells' natural orbitals, out of 1 for each spin, with U = 1 eV on Cr: Cr1, majority 0.97 × 3, 0.26, 0.22 and minority 0.21, 0.18, 0.10, 0.09, 0.08; Cr2, majority 0.97 × 3, 0.26, 0.22 and minority 0.21, 0.18, 0.10 × 2, 0.07; Cr3, majority 0.97 × 3, 0.26, 0.21 and minority 0.21, 0.18, 0.10 × 2, 0.08.", "The band gap runs from the top of the valence bands at Γ in the spin of the negative moments to the bottom of the conduction bands at the zone-boundary point k = (1, 0, 0) in the other. The least direct gap within one spin lies at Γ. Here k is in the reciprocal axes of the conventional cell."]}, "run_times": {"relaxation_and_ground_state": ["The learned potential PET-OMat, first guess at the structure, which DFT may not use (68 atoms): 23 s on 4 vCPUs (AMD EPYC).", "r²SCAN+U single point, 84 runs: from 15 s (68 atoms, 12 k-points, light settings) to 2.2 min (68 atoms, 12 k-points, spin-polarised, light settings) on 16 vCPUs, summing to 60 min.", "r²SCAN+U relaxation, 4 runs (spin-polarised): from 34 s (68 atoms, 12 k-points, 4 steps) to 87 s (136 atoms, 9 k-points, 4 steps) on 16 vCPUs (AMD EPYC), summing to 3.5 min.", "r²SCAN+U single point with band energies, 2 runs (68 atoms, 48 k-points, spin-polarised): 2.2 min (bands at 37 k-points) and 2.8 min (bands at 95 k-points) on 16 vCPUs (AMD EPYC).", "Together these used 18 vCPU-hours."]}}